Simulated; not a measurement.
{"formula": "Fe3Pa(BO3)4", "space_group": "P1", "property": "orbital make-up of the electronic states", "method": {"name": "r²SCAN+U (U = 2.5 eV on Fe), with Löwdin's projections of the states", "program": "our DFT code", "known_error": "In our tests on eleven compounds of Cr to Ni, VASP's U, which acts on other orbitals than our DFT code's, gave the d states 1 to 9 points more of the valence edge, in one made the lowest empty state another band's, and moved the d states' centre up by up to 0.4 eV and the anion's p down by up to 0.6 in the five where those were compared, while another choice of orbitals often changes a share by 10 to 60% of itself."}, "notes": ["Our DFT code projects the states on free atoms' orbitals, made orthogonal by Löwdin's method, and our own script averages over energy, so counts and shares are approximate.", "A shell's centre is the mean energy of the middle 80% of its filled states, over all its element's atoms, and its marks are the means around their 10% and 90% points. Its count includes its share of the bonds, so a formally empty shell has one too.", "What a shell has below the lowest energy that is counted, as in the 2s bands of N, O and F, is left out, so its count can be short.", "Energies are from the valence-band top, and states are counted down to −12 eV. A shell may have gaps between its marks, so its centre is a mean and needn't be a level. Weight in a distant band can pull a mark far out, and the centre too.", "The U lowers the filled states of the shell that it acts on and raises the empty ones, so these figures depend on its size.", "In reality the 5f states of Pa are much changed by spin–orbit coupling and by correlation, which are left out, so their figures are only a rough guide.", "The shares of the highest filled and the lowest empty state are means over any states that are degenerate with them. Those within 0.3 eV can differ, since a flatter band nearby can outweigh that state.", "The rest of the states lies in shells that aren't named, such as most elements' outer s, or in no orbital, as between the atoms. Most metals' empty p shells aren't projected on, so their neighbours' counts and shares take in part of that weight.", "The d shell of Pa is wide enough to take in part of the neighbours' states, so its weight in the filled states can be too high.", "The remaining notes are on the crystal's structure and ground state.", "Few compounds of Pa have been made, so a missing competing phase is likelier than usual.", "In our tests on oxides, the gap in r²SCAN with a U missed measured ones by 0.5 eV on average, and was about as often too wide as too narrow.", "With spin–orbit coupling a gap in r²SCAN+U is usually too narrow, so it needn't be nearer the real one than the gap without.", "r²SCAN+U can choose the wrong magnetic order, or give one to a crystal that really has none.", "With a U, an order of the d orbitals can distort a crystal far more than it really does."], "caution": "The crystal's structure or ground state is in some doubt; see the notes after the results.", "values": {"filled_shells": {"Fe 3d": {"electrons_per_atom": 6.0, "centre_eV": -4.61, "lower_mark_eV": -8.4, "upper_mark_eV": -0.9}, "Pa 6d": {"electrons_per_atom": 1.5, "centre_eV": -6.05, "lower_mark_eV": -8.5, "upper_mark_eV": -3.4}, "Pa 5f": {"electrons_per_atom": 1.4, "centre_eV": -4.22, "lower_mark_eV": -7.3, "upper_mark_eV": -1.8}, "B 2p": {"electrons_per_atom": 1.0, "centre_eV": -6.44, "lower_mark_eV": -8.0, "upper_mark_eV": -4.1}, "O 2p": {"electrons_per_atom": 4.9, "centre_eV": -4.86, "lower_mark_eV": -8.1, "upper_mark_eV": -2.3}}, "shares_within_0.3_eV_of_the_valence_band_top_percent": {"Fe 3d": 90, "O 2p": 5, "Pa 5f": 3, "the rest": 1}, "shares_within_0.3_eV_of_the_conduction_band_bottom_percent": {"Pa 5f": 89, "O 2p": 5, "Fe 3d": 4, "B 2p": 1, "the rest": 2}, "shares_of_the_highest_filled_state_percent": {"Fe 3d": 88, "O 2p": 6, "Pa 5f": 4, "the rest": 1}, "shares_of_the_lowest_empty_state_percent": {"Pa 5f": 86, "Fe 3d": 8, "O 2p": 3, "B 2p": 1, "the rest": 2}, "other_spins_edge_below_the_valence_band_top_eV": 0.79, "other_spins_edge_above_the_conduction_band_bottom_eV": 0.04, "top_and_bottom_have_opposite_spins": true}, "structure": {"cell": {"a": 6.081, "b": 6.104, "c": 6.12, "alpha": 98.18, "beta": 104.5, "gamma": 105.97}, "sites": [["Fe", "1a", 0, 0, 0], ["Fe", "1a", 0.0644, 0.4427, 0.4222], ["Fe", "1a", 0.5306, 0.5488, 0.8726], ["Pa", "1a", 0.5621, 0.9636, 0.4623], ["B", "1a", 0.0266, 0.9437, 0.4724], ["B", "1a", 0.0338, 0.4997, 0.9305], ["B", "1a", 0.4818, 0.0428, 0.9265], ["B", "1a", 0.5784, 0.4932, 0.3838], ["O", "1a", 0.0479, 0.3568, 0.083], ["O", "1a", 0.1714, 0.507, 0.7804], ["O", "1a", 0.1867, 0.8297, 0.4437], ["O", "1a", 0.3757, 0.0059, 0.0975], ["O", "1a", 0.4547, 0.5541, 0.5269], ["O", "1a", 0.4771, 0.2077, 0.7945], ["O", "1a", 0.5821, 0.6251, 0.2184], ["O", "1a", 0.6012, 0.8976, 0.8581], ["O", "1a", 0.7003, 0.3399, 0.429], ["O", "1a", 0.8833, 0.633, 0.9301], ["O", "1a", 0.9203, 0.9329, 0.6445], ["O", "1a", 0.9393, 0.0601, 0.3191]], "relaxed_in": "r²SCAN+U (U = 2.5 eV on Fe)", "starting_structure": "a calculated one from the Alexandria database"}, "ground_state": {"method": "r²SCAN+U", "program": "our DFT code", "energy_above_hull_meV_per_atom": 73, "magnetic_order": "ferrimagnetic", "kind_of_order_is_decided_in_this_method": false}, "notes_on_the_results": {"notes": ["The remaining notes are on the crystal's structure and ground state.", "The crystal's relaxation moved far from the starting structure.", "The crystal's relaxation began in space group R32 with 20 atoms in the primitive cell, and didn't keep that symmetry.", "The magnetic order is undecided, since the order that was lowest in rougher runs has no final run on this structure.", "The pattern of the opposed spins is in doubt, since the order that was lowest in rougher runs seems to lack a change of structure by which the ground state gained.", "Against the structure on which the magnetic orders were first compared, the lowest one's relaxation strains the crystal by up to 3.7% and shifts atoms by up to 0.42 Å.", "The electrons with a U may settle in several states, and this is the lowest that a search found in this cell."]}, "run_times": {"this_property": ["Our DFT code, r²SCAN+U single point with density of states (20 atoms, 150 k-points, 10×10×10 k-mesh for the density of states, spin-polarised): 12 min on 16 vCPUs (Intel Xeon)."]}}